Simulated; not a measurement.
{"formula": "HgSbP", "space_group": "P3m1", "property": "phonon spectrum", "method": {"name": "harmonic phonons by finite displacements in r²SCAN+rVV10", "program": "The DFT code for the forces and phonopy 4.13 for the interpolation, with our own scripts for the force constants and sums", "known_error": "In our tests on crystals that r²SCAN makes metals without moments, the entropy at 298 K was typically 2% from the measured one and at worst 13% too low (13 crystals), the highest optical frequency at Γ, without any longitudinal shift, typically 4% and at worst 14% (14), and the zone's boundary wasn't tested."}, "notes": ["The force constants are from frozen waves at 4 distinct wavevectors, on a superlattice that is at least 7 Å across.", "The electrons are smeared by 0.15 eV, which weakens any anomaly that comes from the Fermi surface.", "On a superlattice under 10 Å across the displacements may be off by 5% or more, since it has few of the long waves on which they rest.", "The sums over the modes are given whether or not the crystal survives to each temperature, and leave out anharmonicity, thermal expansion and the electrons' part.", "The k-points can move a metal's low modes far: in our tests a denser mesh raised one by half in one metal, and made a large imaginary one real in another.", "An instability that the Fermi surface causes between the calculated wavevectors could be missed, as could a weak one to a uniform strain.", "The Debye temperature is that of a Debye spectrum with the same mean frequency, and can lie far from the usual one, which rests on the sound waves.", "The dispersion's lines are in the reciprocal axes of the conventional cell, and run from Γ up to the wave that doubles the primitive cell. A point with * is interpolated, which is least sure for the lowest branches, and can make a real mode imaginary. On a superlattice under 10 Å across, a low mode with * can be off by half or more, as one was in our test of HfVGe.", "The values leave out spin–orbit coupling."], "caution": "The crystal's structure or ground state is in some doubt; see the notes after the results.", "values": {"has_imaginary_modes": false, "highest_frequency_cm-1": 285, "optical_frequencies_at_gamma_cm-1": [66, 66, 106, 200, 200, 268], "frequencies_at_zone_boundary_cm-1": {"A": [38, 38, 47, 47, 66, 80, 223, 223, 285], "L": [39, 40, 60, 89, 92, 120, 205, 220, 257], "M": [44, 52, 64, 80, 80, 117, 193, 223, 268]}, "dispersion_cm-1": {"(ζ, 0, 0)": {"ζ = 0": [0, 0, 0, 66, 66, 106, 200, 200, 268], "ζ = 1/8*": [15, 23, 34, 66, 71, 100, 203, 207, 263], "ζ = 1/4*": [32, 39, 51, 69, 80, 97, 212, 216, 256], "ζ = 3/8*": [43, 49, 60, 76, 77, 112, 204, 220, 263], "ζ = 1/2": [44, 52, 64, 80, 80, 117, 193, 223, 268]}, "(ζ, ζ, 0)": {"ζ = 0": [0, 0, 0, 66, 66, 106, 200, 200, 268], "ζ = 1/6*": [38, 44, 52, 71, 87, 96, 208, 229, 250], "ζ = 1/4*": [45, 51, 62, 79, 98, 112, 207, 237, 242], "ζ = 1/3*": [48, 50, 62, 87, 101, 122, 215, 232, 237], "ζ = 1/2": [44, 52, 64, 80, 80, 117, 193, 223, 268]}, "(0, 0, ζ)": {"ζ = 0": [0, 0, 0, 66, 66, 106, 200, 200, 268], "ζ = 1/8*": [9, 9, 19, 64, 64, 104, 203, 203, 270], "ζ = 1/4*": [20, 20, 38, 60, 60, 97, 212, 212, 277], "ζ = 3/8*": [31, 31, 53, 53, 56, 88, 219, 219, 283], "ζ = 1/2": [38, 38, 47, 47, 66, 80, 223, 223, 285]}}, "density_of_states": {"bin_width_cm-1": 20, "percent_of_modes": [0, 6, 23, 13, 15, 8, 0, 0, 0, 0, 13, 9, 9, 2, 0]}, "mean_frequency_cm-1": 122, "mean_frequency_by_element_cm-1": {"Hg": 53, "Sb": 103, "P": 211}, "debye_temperature_of_the_mean_frequency_K": 235, "widest_gap_cm-1": 71, "branch_groups": [{"branches": 6, "range_cm-1": [0, 122], "kinetic_energy_percent": {"Hg": 50, "Sb": 44}}, {"branches": 3, "range_cm-1": [193, 285], "kinetic_energy_percent": {"P": 87, "Sb": 13}}], "zero_point_energy_meV_per_atom": 22.8, "vibrational_free_energy_meV_per_atom": {"50 K": 21, "100 K": 13, "200 K": -16, "298 K": -57, "600 K": -225, "1000 K": -507}, "vibrational_entropy_J_per_K_mol_atoms": {"50 K": 9.3, "100 K": 20.2, "200 K": 34.9, "298 K": 44.3, "600 K": 61.3, "1000 K": 74.0}, "isochoric_heat_capacity_J_per_K_mol_atoms": {"50 K": 12.5, "100 K": 18.8, "200 K": 22.9, "298 K": 24.0, "600 K": 24.7, "1000 K": 24.9}, "isochoric_specific_heat_at_298_K_J_per_g_K": 0.203, "mean_on_site_force_constant_N_per_m": {"Hg": 38, "Sb": 96, "P": 86}, "rms_displacement_along_one_axis_at_298_K_Å": {"Hg": 0.133, "Sb": 0.113, "P": 0.115}, "rms_displacement_along_one_axis_at_0_K_Å": {"Hg": 0.042, "Sb": 0.041, "P": 0.056}, "rms_displacement_by_axis_at_298_K_Å": {"Hg": {"c": 0.119, "perpendicular to c": 0.139}, "Sb": {"c": 0.13, "perpendicular to c": 0.103}, "P": {"c": 0.131, "perpendicular to c": 0.106}}}, "structure": {"cell": {"a": 3.86, "c": 5.565}, "sites": [["Hg", "1a", 0, 0, 0], ["Sb", "1b", "1/3", "2/3", 0.4003], ["P", "1c", "2/3", "1/3", 0.658]], "relaxed_in": "r²SCAN+rVV10", "starting_structure": "a calculated one from the Alexandria database"}, "ground_state": {"method": "r²SCAN+rVV10", "program": "dft", "energy_above_hull_meV_per_atom": 122, "magnetic_order": "none"}, "notes_on_the_results": {"notes": ["The zone's boundary is listed only where a wave doubles the cell. The softest mode there has 88% of its kinetic energy on Hg, and moves the atoms mostly perpendicular to c. Hg moves furthest.", "The remaining notes are on the crystal's structure and ground state.", "The crystal's relaxation moved far from the starting structure.", "The crystal's strongest bonds, judged by their lengths, formed layers before its relaxation, and now form a three-dimensional network."]}, "run_times": {"this_property": ["r²SCAN+rVV10 single point (3 atoms, 2,304 k-points): 25 s on 4 vCPUs (AMD EPYC).", "r²SCAN+rVV10 single point, 21 runs: from 16 s (3 atoms, 2,304 k-points) to 37 s (6 atoms, 1,152 k-points) on 16 vCPUs (AMD EPYC), summing to 9.3 min.", "phonopy, phonon spectrum and thermal properties from given force constants (3 atoms): 2 s on 4 vCPUs (AMD EPYC).", "phonopy, phonon density of states from given force constants (3 atoms): 2 s on 4 vCPUs (AMD EPYC).", "phonopy, phonon dispersion from given force constants (3 atoms): 1 s on 4 vCPUs (AMD EPYC).", "Together these used 2.5 vCPU-hours."]}}